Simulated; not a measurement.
{"subject": "Diffusion of one Cu adatom on α-cristobalite SiO₂(101) with 4.9 single silanols per nm²", "series": ["Adatoms on α-cristobalite SiO₂(101) with 4.9 single silanols per nm², in which the adatom changes"], "substrate": "The cell has H₁₆O₆₄Si₃₂ and one adatom, in 12.86 × 12.86 Å at 99°, and is 23.8 Å high. The slab was cut from the bulk crystal, with two sheets of tetrahedra. Its lowest layers are held at the bulk's places, and their cut bonds are capped with H. Its top was annealed with the learned potential PET-MAD-S 1.6, and r²SCAN+rVV10 then chose among several forms. Its lattice constants are r²SCAN+rVV10's. The clean slab was relaxed in each semilocal method, also from one random shake, which found nothing lower by over 0.02 eV.", "method": {"r²SCAN+rVV10": "Plane-wave PAW in the DFT code, with a cutoff of 570 eV (the middle of a smooth one), 2 × 2 k-points centred on Γ, Gaussian smearing of 0.01 eV extrapolated to zero, and a dipole correction. Spin is collinear, with a free moment. Each site and saddle is converged to 0.03 eV/Å on DFT's own forces, and each saddle's DFT curvature along its path is negative or nearly zero, unless a doubt says otherwise. Forces had an SCF tolerance of 1e-6 eV an atom, which is looser than the default. Each energy had the default, and the program's search for lower electronic states.", "rev-vdW-DF2": "Converged in the same way in the same cell, with a cutoff of 510 eV. Its points began at r²SCAN+rVV10's, and it had no search of its own for other sites or paths.", "PBEsol": "Converged in the same way in the same cell, with a cutoff of 510 eV. Its points began at r²SCAN+rVV10's, and it had no search of its own for other sites or paths.", "HSE06+D3(BJ)": "Single points on r²SCAN+rVV10's structures, at 510 eV, with the search for lower electronic states. D3 has its published weights, under which its coefficients can jump along a path, so the barriers are HSE06's without it. Only each route's highest saddle was repeated.", "search": "The learned potential PET-MAD-S v1.6.0, corrected to this case's 363 r²SCAN+rVV10 points, proposed the structures. From 28 unlike places it found 61 sites and traced 72 paths between sites. Exchange with the surface's atoms isn't covered. Every energy here is DFT's, but which sites a saddle joins, and the stability of each point in other directions, rest on that corrected potential. Two uncorrected potentials also relaxed starts on and between the surface's caps. DFT tried 4 proposals of theirs, which gave no site under the lowest until then. Routes that stop at a minimum beneath the surface weren't sought.", "left_out": "The energies have no zero-point or thermal part, and no spin–orbit coupling. The cell is neutral, and the surface has no defects but those named."}, "known_errors": ["Against 87 measured barriers on flat faces, mostly of metals, r²SCAN+rVV10's median error is 26% (0.08 eV), more often too high than too low, which misses our mark of 20%. Between cases that share an adatom or a substrate and differ by over 0.1 eV, it has the right order in 169 of 186 pairs, with a mean error of 47% of the mean difference. The measurements have errors too, and those of different laboratories sometimes differ severalfold. Only 9 of them aren't on metals (Ge(001), Si(001), TiO2(110), graphene), and there the median error is 31% (0.09 eV), or 26% in PBEsol.", "Against 26 measured adsorption energies of metal atoms, nearly all on metals, r²SCAN+rVV10's median error is 26% (0.53 eV; always guessing the measured median gives 15%), and it binds too strongly in 21. That misses our mark of 10%.", "A harder search from other starts, begun on another potential, was made for 19 random cases of this sort (4 slower ones, on the less symmetric faces above all, had not ended, and may do worse). It changed 1 of 18 barriers by over 0.03 eV (+0.12 eV), and 3 more had a value in only one of the searches. Rearranged structures are only met by chance, and it met one over 0.1 eV below the usual search's lowest in 4 of those cases. In one its lowest site was 0.1 eV (3%) lower.", "Thicker or wider slabs of this sort weren't tried with an adatom."], "meanings": "An adsorption energy is from the clean slab and the free atom, and is negative where the atom binds. A barrier for hopping is the highest saddle on the lowest route that was found from the adatom's lowest site to a copy of it, less that site's energy. A structure counts as rearranged, and not as a site, if an atom of the slab has left its place, or if the adatom lies over 2 Å below where it would touch the slab from above (by covalent radii). The capping O isn't counted in that height, so a site may lie between the caps or under them. At a site no such O has come off the slab. Hydrogen isn't counted in that height, and at a site the hydrogens may have turned, and one may have left its atom, by up to 4.2 Å.", "doubts": ["Some of these results are doubtful; see the notes after them."], "energies_eV": {"adsorption energy at the search's lowest site, which is only metastable": {"r²SCAN+rVV10": -0.742, "rev-vdW-DF2": -0.489, "PBEsol": -0.637, "HSE06+D3(BJ)": -0.458}, "adsorption energy in a structure with a surface bond to H opened": {"r²SCAN+rVV10": -1.374, "rev-vdW-DF2": -0.83, "PBEsol": -1.055}}, "not_found": ["r²SCAN+rVV10 has no barrier for hopping in the easiest direction, as its search ended with no route whose site and highest saddle it had both matched to converged ones."], "agreement_between_methods": ["The adsorption energy spans 0.284 eV among these 4 methods, or 49% of their mean size.", "The adsorption energy in a structure with a surface bond to H opened spans 0.544 eV among these 3 methods, or 50% of their mean size.", "They agree on the sign of each energy that more than one of them gives."], "sites_and_saddles_in_r²SCAN+rVV10": {"lowest site": {"nearest_neighbours_A": "1 O at 1.99", "height_over_the_clean_slab's_outermost_atom_A": 0.51, "most_displaced_atom_of_the_slab_but_any_H_that_keeps_its_bond": "O, by 0.47 Å", "adatom's_Bader_charge_e": 0.1, "adatom's_Hirshfeld_moment_muB": 0.67, "cell's_moment_muB": 1.0, "highest_filled_and_lowest_empty_level_at_the_sampled_k_points_from_the_vacuum_eV": {"r²SCAN+rVV10": [-4.93, -3.34], "HSE06+D3(BJ)": [-4.92, -2.93]}, "atoms_around_the_adatom_A": "Cu 0.00 0.00 0.00; O 1.44 -1.02 -0.93; H 0.65 2.07 -0.27; H -1.83 1.66 -0.33; H 2.35 -0.85 -0.64; O -1.65 0.22 -2.58; O 1.32 2.74 -0.51; Si 1.24 -1.58 -2.48; O -0.30 -1.96 -2.69; O -2.32 2.22 -0.97; Si -1.78 -1.35 -2.95; Si -2.50 1.59 -2.45; O 1.75 -0.45 -3.50; O -2.82 -2.14 -2.00; Si 1.37 3.32 -2.01; O 1.56 2.17 -3.15"}, "structure with a surface bond to H opened": {"found": "Apart from the search, by a relaxation that began with the atom inside such a bond. Here one O–H bond has gone from 0.97 to 3.18 Å, with that H 1.48 Å from the adatom. Any other method relaxed this structure.", "nearest_neighbours_A": "1 H at 1.48, 1 O at 1.84, 1 O at 2.02", "height_over_the_clean_slab's_outermost_atom_A": 0.54, "most_displaced_atom_of_the_slab_but_any_H_that_keeps_its_bond": "H, by 2.32 Å, with its neighbours 1 Cu at 1.48 Å", "adatom's_Hirshfeld_moment_muB": 0.67, "atoms_around_the_adatom_A": "Cu 0.00 0.00 0.00; H 0.48 -0.50 1.31; O -1.45 0.32 -1.09; O 1.84 0.52 -0.65; H 2.53 0.02 -0.21; Si -1.69 -0.47 -2.46; H -1.74 2.46 -0.76; O 0.78 1.95 -2.48; Si 2.14 1.17 -2.16; O -0.86 -1.87 -2.54; O -1.15 0.50 -3.67; O 2.25 -3.05 -0.98; O -1.93 3.41 -0.75; O 2.35 -0.02 -3.23; Si -0.38 1.92 -3.62"}}, "clean_surface": {"band_edges_on_a_Γ_centred_2x2_mesh_from_the_vacuum_eV": {"r²SCAN+rVV10": [-8.31, -1.59], "HSE06+D3(BJ)": [-9.17, -1.4]}, "the_same_at_the_k_points_of_the_adatom's_runs,_which_can_miss_the_edges": {"r²SCAN+rVV10": [-8.31, -1.59], "HSE06+D3(BJ)": [-9.17, -1.4]}}, "free_atom": {"moment_muB": {"r²SCAN+rVV10": 1.0, "rev-vdW-DF2": 1.0, "PBEsol": 1.0, "HSE06+D3(BJ)": 1.0}}, "notes_on_the_results": {"doubts": ["The search's lowest site opens no bond of the surface's caps. A separate start, with the atom inside one of the surface's bonds to H, ended with one O–H bond open, 0.63 eV lower in r²SCAN+rVV10. So any barriers are those of a metastable adatom, and the barrier to that reaction wasn't calculated.", "The search in r²SCAN+rVV10 stopped at its limit of paths or time, with rival routes untraced, so a barrier may be too high."]}, "run_times": ["r²SCAN+rVV10 relaxation of a clean slab (112 atoms): 386 s on 16 vCPUs (Intel Xeon).", "search for sites and paths on the learned potential PET-MAD-S v1.6.0 (113 atoms): 7,198 s on 16 vCPUs (AMD EPYC).", "r²SCAN+rVV10 single points that steer the search in the DFT code, 80 runs (113 atoms): 58 to 469 s each on 16 vCPUs (AMD EPYC, AMD EPYC 9755, Intel Xeon, Intel Xeon 6975P-C, Intel Xeon Platinum 8259CL, Intel Xeon Platinum 8488C).", "search for sites and paths on the learned potential PET-MAD-S v1.6.0, corrected to the DFT points so far, 12 runs (113 atoms): 3,734 to 13,823 s each on 16 vCPUs (AMD EPYC, Intel Xeon).", "r²SCAN+rVV10 points that settle a minimum, and its search for lower states, in the DFT code, 9 runs (113 atoms): 626 to 3,429 s each on 16 vCPUs (AMD EPYC, Intel Xeon, Intel Xeon 6975P-C).", "r²SCAN+rVV10 points that settle a saddle, and its search for lower states, in the DFT code, 12 runs (113 atoms): 200 to 1,244 s each on 16 vCPUs (AMD EPYC, AMD EPYC 9755, Intel Xeon, Intel Xeon 6975P-C).", "search for sites between the caps, on the learned potential PET-MAD-S v1.6.0 (113 atoms): 395 s on 16 vCPUs (Intel Xeon).", "search for sites between the caps, on the learned potential PET-OMat-S v1.0.0 (113 atoms): 227 s on 16 vCPUs (Intel Xeon).", "r²SCAN+rVV10 points that settle a minimum, and its search for lower states, in the DFT code, 4 runs (113 atoms): 68 to 172 s each on one H100.", "r²SCAN+rVV10 single points that steer the search in the DFT code, 4 runs (113 atoms): 14 to 17 s each on one H100.", "r²SCAN+rVV10 points that settle a saddle, and its search for lower states, in the DFT code, 2 runs (113 atoms): 36 to 53 s each on one H100.", "r²SCAN+rVV10 single point of a clean slab, with the search for lower states, in the DFT code (112 atoms): 105 s on 16 vCPUs (AMD EPYC).", "r²SCAN+rVV10 states of a free atom in the DFT code (1 atoms): 40 s on 8 vCPUs (AMD EPYC).", "r²SCAN+rVV10 single point of a clean slab, for its band edges, in the DFT code (112 atoms): 8 s on one H200.", "rev-vdW-DF2 relaxation of a clean slab, 2 runs (112 atoms): 16 to 21 s each on one H100.", "rev-vdW-DF2 points that settle a minimum, and its search for lower states, in the DFT code, 2 runs (113 atoms): 41 to 54 s each on one H100.", "PBEsol relaxation of a clean slab, 2 runs (112 atoms): 14 to 26 s each on one H100.", "PBEsol points that settle a minimum, and its search for lower states, in the DFT code, 2 runs (113 atoms): 38 to 62 s each on one H100.", "rev-vdW-DF2 single point of a clean slab, with the search for lower states, in the DFT code (112 atoms): 19 s on one H100.", "rev-vdW-DF2 states of a free atom in the DFT code (1 atoms): 20 s on 8 vCPUs (AMD EPYC).", "PBEsol single point of a clean slab, with the search for lower states, in the DFT code (112 atoms): 16 s on one H100.", "PBEsol states of a free atom in the DFT code (1 atoms): 11 s on 8 vCPUs (AMD EPYC).", "HSE06+D3(BJ) single point of a clean slab, with the search for lower states, in the DFT code (112 atoms): 36 s on one H100.", "HSE06+D3(BJ) states of a free atom in the DFT code (1 atoms): 29 s on 8 vCPUs (AMD EPYC).", "HSE06+D3(BJ) single point of a clean slab, for its band edges, in the DFT code (112 atoms): 13 s on one H100.", "HSE06+D3(BJ) single points, with the search for lower states, in the DFT code (113 atoms): 42 s on one H100."]}